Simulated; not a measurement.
{"step": "CH3N(C)CH2CH2N* → CH3NCH2CH2N* + C*", "face": "NiAl(110)", "about": "Part of a network of reactions for the thermal atomic layer deposition of NiAl on itself. The slab was cut from the crystal at rev-vdW-DF2's lattice (a = 2.881 Å), and is 6.2 Å thick, with its lowest 50% of atoms held and Al and Ni outermost. In rev-vdW-DF2 it had the lowest surface energy of 8 endings of 5 low-index faces that aren't polar, each in its smallest cell, at chemical potentials midway between those of the film's equilibria with its two neighbouring solids. In rev-vdW-DF2's tests of this slab with Cl, CO and an adatom, a finer k-mesh than the energies' moved an energy of adsorption by up to 0.02 eV (1.2%), a wider cell (where the site was the same) by 0.01 eV (1.1%), and more held layers by 0.04 eV (2.9%), where the percentages are of those energies' mean size.", "method": "Plane-wave PAW DFT in our DFT code. rev-vdW-DF2 made the structures and vibrations, from starts that learned potentials proposed, and r²SCAN+rVV10, optB88-vdW and RPBE are single points on those structures. optB88-vdW is close kin to rev-vdW-DF2, so their agreement shows little, and RPBE has no dispersion, so it binds large fragments too weakly. A star marks what is adsorbed. Each fragment is alone in its cell on a clean face, where a film that grows is crowded and rough. Energies are electronic, with no zero-point energy unless they say so. The slab is Al32Ni32, with its lowest 32 atoms held, in a cell of 0.94 nm² by 25 Å, with a dipole correction. Its k-mesh is 2×2 shifted for structures and 3×3 for energies, which are extrapolated from a Gaussian smearing of 0.2 eV. Each energy had a search for lower electronic states. rev-vdW-DF2's also tested for a magnet, and the other methods have spin only where it found one. Wavenumbers are with the slab held still, so by the reduced mass the stretch of a bond to one of its atoms is too low, by up to about half where that atom is much the lighter. Reactants and products are each at their lowest found, and apart, from runs that aren't among those timed here. Atoms count as bonded within 1.22 times the sum of their covalent radii plus 0.1 Å, and hollows of different stacking aren't told apart.", "search": "The learned potential PET-MAD began 18 scans and 40 guesses with the bonds half made, and refined the lowest, which it also tried at 24 other places. Another learned potential climbed from 32 copies of the lowest tops. DFT tried 4 of the lowest paths, and a lower one may exist. Moves between sites and conformers are taken to be faster than the step. One calculator jumped between all these structures, which is the likely cause of any warning on its trajectory's energy.", "known_errors": ["Against 15 barriers of small molecules on Ru, Rh, Ir and NiAl, derived from measurements (three are those of functionals that match molecular beams, one of them RPBE), the mean absolute error was 0.41 eV (46% of the mean size) in rev-vdW-DF2, 0.50 (55%) in r²SCAN+rVV10, 0.35 (39%) in optB88-vdW and 0.16 (18%) in RPBE. On average rev-vdW-DF2 put the 7 from the gas 0.56 eV (77%) too low, the 5 splittings on the surface 0.29 eV (31%) too low and the 3 recombinations 0.28 eV (22%) too high. In rev-vdW-DF2, 29 differences between them of over 0.2 eV (0.87 on average) were 58% off, and 86% had the right sign. So rev-vdW-DF2 missed our pass mark (0.2 eV and 25%, with differences under 50% off and 85% right in sign). RPBE met it. Trends between faces are barely tested. No measured case had a halogen, a precursor or a large ligand, or was on Mo or a silicide.", "A random 162 steps were searched again on PET-MAD alone, about three times as hard and from another seed. In rev-vdW-DF2 its top was over 0.1 eV lower (about 14% of a typical barrier) in 24, and that much higher in 11. Only 10 of the lower ones were converged saddles that lead to the products, and those were at most 0.5 eV lower.", "As a test of the program alone, VASP made r²SCAN+rVV10 single points on the same structures for 1099 steps of smaller fragments without spin. Its barriers differed from our DFT code's by a mean 0.004 eV (0.6% of their mean size), and by at most 0.03."], "outcome": "The top is a saddle that was converged on DFT's forces, with a negative curvature along its mode. DFT relaxations from its two sides gave the structures before and after it. Those could stop at 0.05 eV/Å, so either may be a shelf and no true minimum.", "top_above_the_reactants_eV": {"rev-vdW-DF2": 1.17, "r²SCAN+rVV10": 1.23, "optB88-vdW": 1.05, "RPBE": 1.3, "range": "0.25 eV, 21% of their mean size (0.18 eV without RPBE)"}, "reaction_energy_eV": {"rev-vdW-DF2": 0.14, "r²SCAN+rVV10": 0.02, "optB88-vdW": 0.05, "RPBE": 0.38, "range": "0.36 eV, 244% of their mean size (0.12 eV without RPBE)", "signs": "too near zero to tell"}, "rates": {"about": "By transition-state theory, at kT/h over the highest in free energy of the top and the two sides, with no tunnelling, diffusion or count of equivalent paths. Where two fragments meet, a constant is per site, and is to be multiplied by both coverages. The adsorbate's atoms vibrate harmonically on a rigid slab, with imaginary modes and those under 50 cm⁻¹ raised to that, which understates the entropy of what is loosely bound.", "°C": [200, 300, 400], "forward": {"rev-vdW-DF2_zero_point_change_to_the_top_eV": -0.06, "rev-vdW-DF2_prefactor_over_the_top_at_300_°C_per_s": "3.3e+12", "log10_rate_constant_per_s": {"rev-vdW-DF2": [0.7, 2.8, 4.3], "r²SCAN+rVV10": [0.0, 2.2, 3.8], "optB88-vdW": [1.9, 3.8, 5.1], "RPBE": [-0.6, 1.7, 3.3], "range": [2.5, 2.1, 1.8], "range_without_RPBE": [1.9, 1.6, 1.3]}}, "backward": {"rev-vdW-DF2_zero_point_change_to_the_top_eV": -0.01, "rev-vdW-DF2_prefactor_over_the_top_at_300_°C_per_s": "7.2e+12", "log10_rate_constant_per_s": {"rev-vdW-DF2": [2.0, 3.9, 5.3], "r²SCAN+rVV10": [0.1, 2.3, 3.9], "optB88-vdW": [2.3, 4.2, 5.5], "RPBE": [3.2, 4.9, 6.1], "range": [3.1, 2.6, 2.2], "range_without_RPBE": [2.2, 1.9, 1.6]}}}, "in_rev-vdW-DF2": {"apart": {"CH3N(C)CH2CH2N*": "C to 1 Al and 2 Ni; N to 2 Al and 1 Ni", "CH3NCH2CH2N*": "N to 1 Al and 1 Ni; N to 2 Al and 1 Ni", "C*": "C to 3 Al and 2 Ni"}, "along_the_path": {"before": {"eV_against_the_top_on_the_structures_mesh": -1.13, "parting_C1–N2_Å": 1.34, "bonded": "C to 2 Al and 2 Ni; N to 2 Al and 1 Ni"}, "top": {"eV_against_the_top_on_the_structures_mesh": 0.0, "parting_C1–N2_Å": 2.09, "bonded": "C to 3 Al and 2 Ni; N to 1 Al; N to 2 Al and 1 Ni"}, "after": {"eV_against_the_top_on_the_structures_mesh": -0.51, "parting_C1–N2_Å": 3.21, "bonded": "C to 3 Al and 2 Ni; N to 1 Al; N to 2 Al and 1 Ni"}}, "at_the_top": {"bonds_to_the_slab_Å": {"C1–Ni(s)": [1.86, 1.87], "C1–Al(s)": [2.04, 2.07, 2.53], "N2–Al(s)": [1.94], "N13–Al(s)": [1.88, 1.92], "N13–Ni(s)": [1.93]}, "own_bonds_Å": {"N2–C3": 1.45, "N2–C7": 1.47, "C7–C10": 1.53, "C10–N13": 1.47}, "bader_charge_e": -3.18, "bader_charges_e": {"C1": -1.43, "N2": -1.11, "C3": 0.34, "C7": 0.31, "C10": 0.34, "N13": -1.66}, "work_function_eV": {"clean": 4.89, "with_it": 4.05}, "d_band_centre_of_the_bonded_atoms_when_clean_eV": -1.53, "largest_move_of_a_slab_atom_Å": 0.55, "wavenumbers_cm-1": "231i 114 137 152 231 252 261 324 367 429 468 530 553 598 656 814 895 973 1025 1038 1085 1122 1150 1186 1229 1291 1305 1385 1411 1425 1435 1440 2868 2878 2894 2928 2931 2950 2976", "structure_Å": "C1 0.00 0.00 0.56; N2 -1.08 0.54 2.27; C3 -1.20 -0.67 3.06; H4 -1.92 -0.51 3.89; H5 -1.57 -1.50 2.44; H6 -0.23 -0.97 3.49; C7 -0.54 1.68 3.00; H8 0.54 1.81 2.76; H9 -0.62 1.52 4.08; C10 -1.31 2.93 2.55; H11 -2.33 2.90 2.97; H12 -0.83 3.85 2.92; N13 -1.35 2.88 1.08; Al(s) -0.08 0.08 -1.97; Al(s) -1.76 1.08 0.53; Al(s) 1.62 -1.15 0.09; Ni(s) 1.06 1.37 -0.10; Ni(s) -1.05 -1.40 -0.12; Al(s) 0.00 3.59 -0.01; Ni(s) -2.66 3.63 -0.13"}}, "run_times": ["a search for a fragment's poses with the learned potential PET-MAD (77 atoms): 624 s on 16 vCPUs (AMD EPYC).", "a search for a step's saddles with the learned potential PET-MAD (77 atoms): 596 s on 16 vCPUs (Intel Xeon).", "rev-vdW-DF2 search for a saddle and its ends in our DFT code, with the learned potential PET-MAD choosing the steps, 2 runs (77 atoms): 265 to 596 s each on 16 vCPUs (AMD EPYC, Intel Xeon).", "rev-vdW-DF2 relaxation of a slab in our DFT code (64 atoms): 23 s on 16 vCPUs (AMD EPYC).", "rev-vdW-DF2 single point on a slab in our DFT code, with a search for lower electronic states, 3 runs (64 to 77 atoms): 12 to 372 s each on 16 vCPUs (AMD EPYC, Intel Xeon).", "r²SCAN+rVV10 single point on a slab in our DFT code, with a search for lower electronic states, 2 runs (64 to 77 atoms): 68 to 122 s each on 16 vCPUs (AMD EPYC).", "optB88-vdW single point on a slab in our DFT code, with a search for lower electronic states, 2 runs (64 to 77 atoms): 25 to 96 s each on 16 vCPUs (AMD EPYC, Intel Xeon).", "RPBE single point on a slab in our DFT code, with a search for lower electronic states, 2 runs (64 to 77 atoms): 17 to 38 s each on 16 vCPUs (AMD EPYC, Intel Xeon).", "searches for saddles and their ends with a learned potential, and not DFT (77 atoms): 21 s on one shared H100.", "rev-vdW-DF2 force constants of an adsorbate by finite differences in our DFT code, 3 runs (77 atoms): 197 to 411 s each on 16 vCPUs (AMD EPYC, Intel Xeon)."]}